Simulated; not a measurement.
{"formula": "Hf2Rh9Sn", "space_group": "P4/mmm", "property": "relaxed structure and formation energy", "method": {"name": "r²SCAN", "program": "dft", "known_error": "On alloys and other crystals with few anions or none in our tests, it missed measured formation enthalpies by 0.05 eV per atom and volumes by 1.5% on average. Its competing phases and elements may have used any of our builds. Put on one zero, their energies agreed within 0.13 meV per atom in nine of ten, but about one magnetic run in fifty ended in another state."}, "notes": ["A learned potential took the relaxation's first steps, and DFT finished it. No distortion of lower symmetry was looked for, except any that an order of spins or orbitals brings, so the crystal may be unstable against one.", "The values with spin–orbit coupling rest on a further run, with no atom moved. All the others leave it out.", "The hull is built from a list of measured and predicted phases of these elements, in the same method. Most of those were relaxed by a learned potential and then loosely by DFT, which in a few left the potential's cell as it was.", "In our tests the cohesive energies of 22 transition metals missed by 0.4 eV per atom on average, and a compound carries its elements' errors in proportion.", "The states at the Fermi level are averaged over about 0.1 eV.", "A label such as Rh1 counts that element's sites, in the structure's order.", "The formation energy is relative to hcp Hf, fcc Rh and grey Sn.", "Our list of phases has no other structure of this formula, so none was compared.", "r²SCAN puts grey tin, the reference for Sn, about 0.1 eV per atom too far below white tin, the metal (against the real difference in Mehl et al., arXiv:2010.07168). So a metal's formation energy can be about 0.1 eV too high for each Sn atom, as our fit to measured intermetallics also finds, with a wide scatter. That changes its energy above the hull only where elemental Sn is a competing phase."], "values": {"formation_energy_eV_per_atom": -0.614, "energy_above_hull_meV_per_atom": 2, "cohesive_energy_eV_per_atom": 6.03, "band_gap_eV": 0.0, "states_at_fermi_level_per_eV_per_atom": 0.73, "unenhanced_sommerfeld_coefficient_mJ_per_K2_per_mol_of_atoms": 1.72, "density_g_per_cm3": 12.89, "volume_Å3_per_atom": 15.05, "magnetic_order": "none", "formation_energy_with_spin_orbit_eV_per_atom": -0.612, "band_gap_with_spin_orbit_eV": 0.0, "states_at_fermi_level_with_spin_orbit_per_eV_per_atom": 0.75, "dimensions_of_bonding": 3, "is_polar": false, "nearest_neighbours_Å": {"Hf–Rh": 2.76, "Rh–Rh": 2.76, "Rh–Sn": 2.77}, "neighbours": {"Hf": "12 Rh (4 at 2.76, 4 at 2.77 and 4 at 2.78 Å) [cuboctahedron]", "Rh1": "4 Sn at 2.77 Å and 8 Rh at 2.78 Å [cuboctahedron]", "Rh2": "8 Rh (4 at 2.76 and 4 at 2.77 Å) and 4 Hf at 2.78 Å [cuboctahedron]", "Rh3": "8 Rh (4 at 2.76 and 4 at 2.77 Å) and 4 Hf at 2.77 Å [cuboctahedron]", "Rh4": "2 Hf at 2.76 Å, 8 Rh (6 at 2.77 and 2 at 2.78 Å) and 2 Sn at 2.78 Å [cuboctahedron]", "Sn": "12 Rh (4 at 2.77 and 8 at 2.78 Å) [cuboctahedron]"}, "shortest_distances_of_other_pairs_Å": {"Hf–Sn": 3.9, "Hf–Hf": 3.92, "Sn–Sn": 3.92}, "lowest_mixture_of_other_formulas": [{"formula": "HfRh3", "space_group": "Pm-3m", "share_of_atoms": 0.667, "formation_energy_eV_per_atom": -0.779, "structure_is_from": "the Materials Project"}, {"formula": "Rh3Sn", "space_group": "I4/mmm", "share_of_atoms": 0.333, "formation_energy_eV_per_atom": -0.289, "structure_is_from": "our own calculations"}], "energy_above_that_mixture_meV_per_atom": 2}, "structure": {"cell": {"a": 3.924, "c": 11.734}, "sites": [["Hf", "2g", 0, 0, 0.3326], ["Rh", "1c", 0.5, 0.5, 0], ["Rh", "2e", 0, 0.5, 0.5], ["Rh", "2h", 0.5, 0.5, 0.3342], ["Rh", "4i", 0, 0.5, 0.1676], ["Sn", "1a", 0, 0, 0]], "relaxed_in": "r²SCAN", "before_relaxation": {"source": "a guess, made by putting other elements into another crystal's structure, and relaxing or resizing it with learned potentials", "space_group": "P4/mmm", "cell": {"a": 3.915, "c": 11.767}, "sites": [["Hf", "2g", 0, 0, 0.3333], ["Rh", "1c", 0.5, 0.5, 0], ["Rh", "2e", 0, 0.5, 0.5], ["Rh", "2h", 0.5, 0.5, 0.3336], ["Rh", "4i", 0, 0.5, 0.1672], ["Sn", "1a", 0, 0, 0]]}}, "notes_on_the_results": {"notes": ["The relaxed crystal is itself among the listed phases, one built by analogy with a form of Hf₂Pd₉Sn.", "No lower state came from starting with parallel or opposed spins."]}, "run_times": {"relaxation_and_ground_state": ["The learned potential PET-MAD, first guess at the structure, which DFT may not use (12 atoms): 11 s on 4 vCPUs (AMD EPYC).", "r²SCAN single point, 10 runs (12 atoms): from 15 s (200 k-points, light settings) to 42 s (243 k-points, spin-polarised, light settings) on 4 vCPUs (Intel Xeon), summing to 4.7 min.", "r²SCAN single point, 3 runs (spin-polarised, light settings): from 14 s (24 atoms, 98 k-points) to 18 s (24 atoms, 100 k-points) on 16 vCPUs, summing to 47 s.", "r²SCAN relaxation (12 atoms, 196 k-points, 4 steps): 18 s on 16 vCPUs (Intel Xeon).", "r²SCAN single point with band energies (12 atoms, 256 k-points, bands at 126 k-points): 9 s on 16 vCPUs (AMD EPYC).", "r²SCAN single point with density of states (12 atoms, 128 k-points, 1,024-point k-mesh for the density of states): 19 s on 16 vCPUs (Intel Xeon).", "r²SCAN+SOC single point with density of states (12 atoms, 128 k-points, 1,024-point k-mesh for the density of states): 24 s on 16 vCPUs (AMD EPYC).", "Together these used 51 vCPU-minutes."]}}